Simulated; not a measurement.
{"material": "amorphous Y₀.₆Mg₀.₄O₀.₇₉N₀.₃₄ on 4H-SiC", "family": "amorphous insulators on GaN and silicon carbide", "design": {"channel": "4H-SiC", "host": "Y", "guest": "Mg", "share": 0.4, "nitrogen": 0.3}, "what": "one periodic stack of amorphous Y₀.₆Mg₀.₄O₀.₇₉N₀.₃₄ and 4H-SiC(0001), with two interfaces", "formula": "Mg20Y30C120H24N20O47Si120", "method": "Quenched from the melt with the learned potential PET-MAD, and partly relaxed in r²SCAN with the channel's inner planes held. The barriers use this stack's line-up, HSE06 edges for the channel, and dielectric-dependent PBE0 edges for the vibrating glass. The channel is two mirrored halves, whose backs are capped with hydrogen and face each other across a gap.", "check_against_measurements": {"summary": "Barriers for holes were compared with 18 photoemission values from three groups, mostly of simple oxides on GaN. A change of insulator within one group's values was 0.63 eV off, against 1.03 eV for predicting no change, but among the metal oxides alone it was hardly better than predicting no change. Barriers for electrons failed the same check (1.6 eV off, no better than no change), and oxynitrides, the interface's own dipole and the other properties are unchecked.", "properties": {"barrier for holes": {"bar": "missed, with an error in a change of 0.63 eV, where 0.5 was allowed and predicting no change gives 1.03", "least_change_taken_as_resolved": "0.65 eV"}}, "failed": {"barrier for electrons": "an error in a change of 1.63 eV, against a bar of 0.50 and 1.60 for predicting no change"}}, "known_limit": "Against 12 measured cases on GaN and SiC, ten of this method's conduction edges were within about 0.8 eV, as often high as low. MgO's was about 3 eV too low, and that of an oxide of Al and Ti 1.5 eV too high. So a change in the barrier for electrons between insulators was no better than predicting none.", "caveats": ["By our own rule, a cell is partly crystallised if its cations' strongest Bragg peak is over half a perfect crystal's. Glassy ones have 0.15 to 0.4 of it, and some lie between.", "The hybrid's gaps of these glasses can miss those of real films by about 2 eV either way. Silica's is 9.9 eV against a measured 8.9 (Afanas'ev and Stesmans, 2000), and MgO's barriers on GaN are 2.3 eV for holes and 0.1 for electrons, against a measured 1.2 and 2.8 (Supardan and colleagues, 2019)."], "quench_ps": 13.8, "partly_crystallised": false, "strongest_bragg_peak_of_the_cations": 0.235, "barriers_ev": {"electrons": -0.465, "holes": 0.912}, "r2scan_gap_at_one_k_point_ev": 1.613, "largest_force_left_ev_angstrom": 0.146, "structure_from_learned_potential": {"lattice_angstrom": [[9.228, 5.328, 0.0], [-9.228, 5.328, 0.0], [0.0, 0.0, 47.134]], "sites_fractional": [["Si", 0.0071, 0.5117, 0.5856], ["Si", 0.1718, 0.8357, 0.5838], ["Si", 0.0072, 0.0074, 0.5809], ["Si", 0.1709, 0.3348, 0.5824], ["Si", 0.3402, 0.6689, 0.5829], ["Si", 0.3387, 0.1725, 0.5828], ["Si", 0.5042, 0.5049, 0.5796], ["Si", 0.6675, 0.8404, 0.5838], ["Si", 0.503, 0.0018, 0.5808], ["Si", 0.6737, 0.3385, 0.5837], ["Si", 0.834, 0.6715, 0.5807], ["Si", 0.8347, 0.1678, 0.5798], ["C", 0.1725, 0.6706, 0.5695], ["C", 0.3354, 0.0026, 0.5686], ["C", 0.1716, 0.1715, 0.5676], ["C", 0.3342, 0.5013, 0.568], ["C", 0.5023, 0.8355, 0.568], ["C", 0.5064, 0.3369, 0.5681], ["C", 0.6692, 0.6741, 0.5675], ["C", 0.8367, 0.0021, 0.568], ["C", 0.6692, 0.1705, 0.5682], ["C", 0.8385, 0.5046, 0.5692], ["C", 0.0053, 0.8375, 0.5687], ["C", 0.0041, 0.3402, 0.5699], ["Si", 0.1674, 0.6673, 0.5291], ["Si", 0.333, 0.9999, 0.5286], ["Si", 0.1678, 0.1677, 0.5281], ["Si", 0.3328, 0.5, 0.5281], ["Si", 0.5001, 0.8331, 0.5283], ["Si", 0.5014, 0.3335, 0.5284], ["Si", 0.6672, 0.6684, 0.528], ["Si", 0.8334, 0.9999, 0.5281], ["Si", 0.6671, 0.1675, 0.5281], ["Si", 0.8343, 0.5005, 0.5289], ["Si", 0.0014, 0.834, 0.5285], ["Si", 0.0004, 0.3346, 0.5289], ["C", 0.1667, 0.5, 0.5147], ["C", 0.3333, 0.8333, 0.5147], ["C", 0.1667, 1.0, 0.5147], ["C", 0.3333, 0.3333, 0.5147], ["C", 0.5, 0.6667, 0.5147], ["C", 0.5, 0.1667, 0.5147], ["C", 0.6667, 0.5, 0.5147], ["C", 0.8333, 0.8333, 0.5147], ["C", 0.6667, 1.0, 0.5147], ["C", 0.8333, 0.3333, 0.5147], ["C", 0.0, 0.6667, 0.5147], ["C", 0.0, 0.1667, 0.5147], ["Si", 0.1667, 0.5, 0.4746], ["Si", 0.3333, 0.8333, 0.4746], ["Si", 0.1667, 1.0, 0.4746], ["Si", 0.3333, 0.3333, 0.4746], ["Si", 0.5, 0.6667, 0.4746], ["Si", 0.5, 0.1667, 0.4746], ["Si", 0.6667, 0.5, 0.4746], ["Si", 0.8333, 0.8333, 0.4746], ["Si", 0.6667, 1.0, 0.4746], ["Si", 0.8333, 0.3333, 0.4746], ["Si", 0.0, 0.6667, 0.4746], ["Si", 0.0, 0.1667, 0.4746], ["C", 0.1667, 0.6667, 0.4612], ["C", 0.3333, 0.0, 0.4612], ["C", 0.1667, 0.1667, 0.4612], ["C", 0.3333, 0.5, 0.4612], ["C", 0.5, 0.8333, 0.4612], ["C", 0.5, 0.3333, 0.4612], ["C", 0.6667, 0.6667, 0.4612], ["C", 0.8333, 0.0, 0.4612], ["C", 0.6667, 0.1667, 0.4612], ["C", 0.8333, 0.5, 0.4612], ["C", 0.0, 0.8333, 0.4612], ["C", 0.0, 0.3333, 0.4612], ["Si", 0.1667, 0.6667, 0.4211], ["Si", 0.3333, 0.0, 0.4211], ["Si", 0.1667, 0.1667, 0.4211], ["Si", 0.3333, 0.5, 0.4211], ["Si", 0.5, 0.8333, 0.4211], ["Si", 0.5, 0.3333, 0.4211], ["Si", 0.6667, 0.6667, 0.4211], ["Si", 0.8333, 0.0, 0.4211], ["Si", 0.6667, 0.1667, 0.4211], ["Si", 0.8333, 0.5, 0.4211], ["Si", 0.0, 0.8333, 0.4211], ["Si", 0.0, 0.3333, 0.4211], ["C", 1.0, 0.5, 0.4079], ["C", 0.1667, 0.8333, 0.4079], ["C", 0.0, 0.0, 0.4079], ["C", 0.1667, 0.3333, 0.4079], ["C", 0.3333, 0.6667, 0.4079], ["C", 0.3333, 0.1667, 0.4079], ["C", 0.5, 0.5, 0.4079], ["C", 0.6667, 0.8333, 0.4079], ["C", 0.5, 1.0, 0.4079], ["C", 0.6667, 0.3333, 0.4079], ["C", 0.8333, 0.6667, 0.4079], ["C", 0.8333, 0.1667, 0.4079], ["Si", 1.0, 0.5, 0.3677], ["Si", 0.1667, 0.8333, 0.3677], ["Si", 0.0, 0.0, 0.3677], ["Si", 0.1667, 0.3333, 0.3677], ["Si", 0.3333, 0.6667, 0.3677], ["Si", 0.3333, 0.1667, 0.3677], ["Si", 0.5, 0.5, 0.3677], ["Si", 0.6667, 0.8333, 0.3677], ["Si", 0.5, 1.0, 0.3677], ["Si", 0.6667, 0.3333, 0.3677], ["Si", 0.8333, 0.6667, 0.3677], ["Si", 0.8333, 0.1667, 0.3677], ["C", 0.1667, 0.6667, 0.3544], ["C", 0.3333, 0.0, 0.3544], ["C", 0.1667, 0.1667, 0.3544], ["C", 0.3333, 0.5, 0.3544], ["C", 0.5, 0.8333, 0.3544], ["C", 0.5, 0.3333, 0.3544], ["C", 0.6667, 0.6667, 0.3544], ["C", 0.8333, 0.0, 0.3544], ["C", 0.6667, 0.1667, 0.3544], ["C", 0.8333, 0.5, 0.3544], ["C", 0.0, 0.8333, 0.3544], ["C", 0.0, 0.3333, 0.3544], ["H", 0.1667, 0.6667, 0.3316], ["H", 0.3333, 0.0, 0.3316], ["H", 0.1667, 0.1667, 0.3316], ["H", 0.3333, 0.5, 0.3316], ["H", 0.5, 0.8333, 0.3316], ["H", 0.5, 0.3333, 0.3316], ["H", 0.6667, 0.6667, 0.3316], ["H", 0.8333, 0.0, 0.3316], ["H", 0.6667, 0.1667, 0.3316], ["H", 0.8333, 0.5, 0.3316], ["H", 0.0, 0.8333, 0.3316], ["H", 0.0, 0.3333, 0.3316], ["Si", 0.9986, 0.4919, 0.9972], ["Si", 0.1533, 0.8292, 0.9965], ["Si", 0.9977, 0.015, 0.9992], ["Si", 0.1653, 0.3314, 0.003], ["Si", 0.3321, 0.6765, 0.996], ["Si", 0.3307, 0.1627, 0.9978], ["Si", 0.5003, 0.4993, 0.9995], ["Si", 0.6649, 0.832, 0.0007], ["Si", 0.4991, 0.0014, 0.9968], ["Si", 0.6708, 0.3381, 0.9995], ["Si", 0.8319, 0.6693, 0.0008], ["Si", 0.8309, 0.1627, 0.008], ["C", 0.1622, 0.6648, 0.0115], ["C", 0.3297, 0.9969, 0.0116], ["C", 0.17, 0.1684, 0.014], ["C", 0.3335, 0.505, 0.0118], ["C", 0.4989, 0.8356, 0.0123], ["C", 0.499, 0.3316, 0.0123], ["C", 0.6628, 0.6647, 0.0141], ["C", 0.8283, 0.9964, 0.0158], ["C", 0.6656, 0.1684, 0.0129], ["C", 0.8366, 0.5019, 0.0129], ["C", 0.9959, 0.8409, 0.0126], ["C", 0.9989, 0.33, 0.0149], ["Si", 0.166, 0.667, 0.0519], ["Si", 0.3321, 0.9985, 0.052], ["Si", 0.1678, 0.1663, 0.0537], ["Si", 0.3333, 0.5013, 0.0529], ["Si", 0.4984, 0.8333, 0.0525], ["Si", 0.4997, 0.3329, 0.0528], ["Si", 0.6657, 0.6659, 0.0536], ["Si", 0.8325, 0.9983, 0.055], ["Si", 0.6653, 0.1666, 0.0539], ["Si", 0.8347, 0.501, 0.0529], ["Si", 0.0001, 0.8352, 0.0527], ["Si", 0.0006, 0.3337, 0.0548], ["C", 0.1667, 0.5, 0.0667], ["C", 0.3333, 0.8333, 0.0667], ["C", 0.1667, 1.0, 0.0667], ["C", 0.3333, 0.3333, 0.0667], ["C", 0.5, 0.6667, 0.0667], ["C", 0.5, 0.1667, 0.0667], ["C", 0.6667, 0.5, 0.0667], ["C", 0.8333, 0.8333, 0.0667], ["C", 0.6667, 1.0, 0.0667], ["C", 0.8333, 0.3333, 0.0667], ["C", 0.0, 0.6667, 0.0667], ["C", 0.0, 0.1667, 0.0667], ["Si", 0.1667, 0.5, 0.1068], ["Si", 0.3333, 0.8333, 0.1068], ["Si", 0.1667, 1.0, 0.1068], ["Si", 0.3333, 0.3333, 0.1068], ["Si", 0.5, 0.6667, 0.1068], ["Si", 0.5, 0.1667, 0.1068], ["Si", 0.6667, 0.5, 0.1068], ["Si", 0.8333, 0.8333, 0.1068], ["Si", 0.6667, 1.0, 0.1068], ["Si", 0.8333, 0.3333, 0.1068], ["Si", 0.0, 0.6667, 0.1068], ["Si", 0.0, 0.1667, 0.1068], ["C", 0.1667, 0.6667, 0.1202], ["C", 0.3333, 0.0, 0.1202], ["C", 0.1667, 0.1667, 0.1202], ["C", 0.3333, 0.5, 0.1202], ["C", 0.5, 0.8333, 0.1202], ["C", 0.5, 0.3333, 0.1202], ["C", 0.6667, 0.6667, 0.1202], ["C", 0.8333, 0.0, 0.1202], ["C", 0.6667, 0.1667, 0.1202], ["C", 0.8333, 0.5, 0.1202], ["C", 0.0, 0.8333, 0.1202], ["C", 0.0, 0.3333, 0.1202], ["Si", 0.1667, 0.6667, 0.1603], ["Si", 0.3333, 0.0, 0.1603], ["Si", 0.1667, 0.1667, 0.1603], ["Si", 0.3333, 0.5, 0.1603], ["Si", 0.5, 0.8333, 0.1603], ["Si", 0.5, 0.3333, 0.1603], ["Si", 0.6667, 0.6667, 0.1603], ["Si", 0.8333, 0.0, 0.1603], ["Si", 0.6667, 0.1667, 0.1603], ["Si", 0.8333, 0.5, 0.1603], ["Si", 0.0, 0.8333, 0.1603], ["Si", 0.0, 0.3333, 0.1603], ["C", 1.0, 0.5, 0.1735], ["C", 0.1667, 0.8333, 0.1735], ["C", 0.0, 0.0, 0.1735], ["C", 0.1667, 0.3333, 0.1735], ["C", 0.3333, 0.6667, 0.1735], ["C", 0.3333, 0.1667, 0.1735], ["C", 0.5, 0.5, 0.1735], ["C", 0.6667, 0.8333, 0.1735], ["C", 0.5, 1.0, 0.1735], ["C", 0.6667, 0.3333, 0.1735], ["C", 0.8333, 0.6667, 0.1735], ["C", 0.8333, 0.1667, 0.1735], ["Si", 1.0, 0.5, 0.2137], ["Si", 0.1667, 0.8333, 0.2137], ["Si", 0.0, 0.0, 0.2137], ["Si", 0.1667, 0.3333, 0.2137], ["Si", 0.3333, 0.6667, 0.2137], ["Si", 0.3333, 0.1667, 0.2137], ["Si", 0.5, 0.5, 0.2137], ["Si", 0.6667, 0.8333, 0.2137], ["Si", 0.5, 1.0, 0.2137], ["Si", 0.6667, 0.3333, 0.2137], ["Si", 0.8333, 0.6667, 0.2137], ["Si", 0.8333, 0.1667, 0.2137], ["C", 0.1667, 0.6667, 0.2271], ["C", 0.3333, 0.0, 0.2271], ["C", 0.1667, 0.1667, 0.2271], ["C", 0.3333, 0.5, 0.2271], ["C", 0.5, 0.8333, 0.2271], ["C", 0.5, 0.3333, 0.2271], ["C", 0.6667, 0.6667, 0.2271], ["C", 0.8333, 0.0, 0.2271], ["C", 0.6667, 0.1667, 0.2271], ["C", 0.8333, 0.5, 0.2271], ["C", 0.0, 0.8333, 0.2271], ["C", 0.0, 0.3333, 0.2271], ["H", 0.1667, 0.6667, 0.2498], ["H", 0.3333, 0.0, 0.2498], ["H", 0.1667, 0.1667, 0.2498], ["H", 0.3333, 0.5, 0.2498], ["H", 0.5, 0.8333, 0.2498], ["H", 0.5, 0.3333, 0.2498], ["H", 0.6667, 0.6667, 0.2498], ["H", 0.8333, 0.0, 0.2498], ["H", 0.6667, 0.1667, 0.2498], ["H", 0.8333, 0.5, 0.2498], ["H", 0.0, 0.8333, 0.2498], ["H", 0.0, 0.3333, 0.2498], ["Y", 0.6927, 0.215, 0.8181], ["N", 0.8337, 0.1529, 0.6737], ["N", 0.866, 0.6626, 0.9051], ["Mg", 0.3962, 0.2233, 0.8015], ["N", 0.9827, 0.2044, 0.8604], ["Y", 0.5343, 0.3259, 0.8675], ["Y", 0.6076, 0.2933, 0.6881], ["N", 0.5222, 0.2907, 0.9129], ["Mg", 0.0462, 0.052, 0.8673], ["O", 0.4552, 0.064, 0.6703], ["Y", 0.6709, 0.5, 0.9366], ["O", 0.7442, 0.3138, 0.8623], ["Mg", 0.3095, 0.484, 0.9544], ["O", 0.074, 0.0104, 0.9082], ["Mg", 0.1717, 0.1598, 0.6374], ["O", 0.8148, 0.6666, 0.9668], ["Mg", 0.8035, 0.0904, 0.756], ["O", 0.7517, 0.1352, 0.9177], ["Y", 0.2014, 0.8193, 0.7687], ["Y", 0.8526, 0.8214, 0.7587], ["Y", 0.3114, 0.3471, 0.6993], ["N", 0.4365, 0.2447, 0.7234], ["O", 0.2629, 0.539, 0.8408], ["O", 0.6772, 0.3412, 0.6183], ["O", 0.8299, 0.6832, 0.615], ["N", 0.1277, 0.8182, 0.9611], ["O", 0.5842, 0.535, 0.8456], ["Mg", 0.3728, 0.4467, 0.8315], ["O", 0.6363, 0.0428, 0.7837], ["O", 0.8953, 0.8867, 0.8447], ["N", 0.6265, 0.3521, 0.7866], ["Y", 0.5232, 0.1363, 0.7532], ["O", 0.3567, 0.6657, 0.6173], ["Y", 0.7393, 0.5784, 0.8084], ["Mg", 0.5125, 0.355, 0.6324], ["Mg", 0.0329, 0.8285, 0.8282], ["O", 0.6994, 0.8161, 0.9093], ["O", 0.6686, 0.7269, 0.7923], ["O", 0.492, 0.4936, 0.9644], ["Mg", 0.618, 0.1927, 0.9357], ["O", 0.16, 0.3199, 0.6173], ["Y", 0.5547, 0.6553, 0.6481], ["O", 0.3132, 0.3092, 0.8716], ["O", 0.1905, 0.3555, 0.9247], ["O", 0.2922, 0.8767, 0.9053], ["Mg", 0.849, 0.8592, 0.6321], ["Y", 0.2821, 0.211, 0.9189], ["N", 0.8446, 0.4869, 0.6897], ["Mg", 0.9925, 0.6626, 0.7155], ["Y", 0.9558, 0.3575, 0.7059], ["Y", 0.9251, 0.6339, 0.6507], ["Y", 0.0777, 0.5629, 0.8278], ["N", 0.8042, 0.7802, 0.6715], ["Mg", 0.0951, 0.846, 0.8937], ["Mg", 0.3161, 0.9679, 0.9457], ["N", 0.5299, 0.4449, 0.6731], ["N", 0.5118, 0.015, 0.9612], ["Mg", 0.7778, 0.1462, 0.8755], ["Y", 0.1263, 0.6424, 0.935], ["O", 0.5052, 0.5082, 0.6136], ["Mg", 0.714, 0.6041, 0.6972], ["Y", 0.9716, 0.3099, 0.6376], ["O", 0.3179, 0.153, 0.9631], ["Y", 0.1636, 0.4009, 0.8785], ["Y", 0.96, 0.2371, 0.9419], ["Y", 0.55, 0.8606, 0.9353], ["N", 0.7353, 0.9106, 0.7307], ["O", 0.1587, 0.1183, 0.6799], ["Y", 0.8982, 0.9945, 0.6939], ["O", 0.1305, 0.7606, 0.6798], ["O", 0.1439, 0.4424, 0.6742], ["O", 0.592, 0.9838, 0.8438], ["N", 0.6702, 0.8553, 0.6198], ["Y", 0.2309, 0.4769, 0.7619], ["O", 0.3661, 0.7182, 0.7718], ["Mg", 0.1737, 0.1539, 0.7611], ["O", 0.6852, 0.8406, 0.9665], ["O", 0.0538, 0.5516, 0.7428], ["Y", 0.6171, 0.9891, 0.6521], ["O", 0.0724, 0.5419, 0.8888], ["O", 0.4604, 0.1578, 0.8352], ["O", 0.9098, 0.6167, 0.8426], ["O", 0.4652, 0.7684, 0.6759], ["O", 0.7498, 0.5999, 0.7386], ["O", 0.5065, 0.0051, 0.6152], ["O", 0.0107, 0.0162, 0.6157], ["O", 0.9638, 0.0594, 0.7758], ["Y", 0.7488, 0.7288, 0.8725], ["Y", 0.496, 0.7823, 0.7248], ["Mg", 0.5485, 0.4471, 0.7487], ["Y", 0.5447, 0.8321, 0.8032], ["N", 0.9823, 0.0696, 0.9658], ["O", 0.1242, 0.286, 0.7325], ["O", 0.1802, 0.8348, 0.6189], ["O", 0.1651, 0.9539, 0.858], ["N", 0.2684, 0.3239, 0.795], ["Y", 0.2323, 0.6573, 0.6534], ["Mg", 0.8609, 0.42, 0.7645], ["Mg", 0.8825, 0.5123, 0.8793], ["O", 0.4195, 0.5353, 0.7328], ["O", 0.6799, 0.3438, 0.9652], ["O", 0.3831, 0.9206, 0.732], ["O", 0.2311, 0.795, 0.8184], ["N", 0.3391, 0.68, 0.9592], ["N", 0.0168, 0.5225, 0.6222], ["Mg", 0.3495, 0.0132, 0.633], ["O", 0.7681, 0.2459, 0.738], ["N", 0.3409, 0.1779, 0.6184], ["Y", 0.2595, 0.9834, 0.7004], ["O", 0.966, 0.7356, 0.7896], ["Y", 0.8928, 0.8608, 0.9387], ["Y", 0.0257, 0.2109, 0.8124], ["Y", 0.3602, 0.94, 0.8542], ["N", 0.9472, 0.3642, 0.7999], ["N", 0.9961, 0.4453, 0.9625], ["O", 0.2982, 0.0565, 0.7761], ["O", 0.0695, 0.8664, 0.7332]]}, "structure_after_r2scan": {"lattice_angstrom": [[9.228, 5.328, 0.0], [-9.228, 5.328, 0.0], [0.0, 0.0, 47.134]], "sites_fractional": [["Si", 0.0043, 0.5075, 0.585], ["Si", 0.1721, 0.8324, 0.5834], ["Si", 0.0062, 0.0039, 0.5809], ["Si", 0.1728, 0.3312, 0.5822], ["Si", 0.338, 0.6662, 0.5827], ["Si", 0.3373, 0.1686, 0.5823], ["Si", 0.5035, 0.503, 0.5794], ["Si", 0.6636, 0.8355, 0.584], ["Si", 0.503, 0.9997, 0.5809], ["Si", 0.6738, 0.3418, 0.5833], ["Si", 0.8345, 0.6709, 0.5802], ["Si", 0.8346, 0.1659, 0.5733], ["C", 0.1702, 0.6664, 0.5693], ["C", 0.3362, 0.0004, 0.5685], ["C", 0.1704, 0.1679, 0.5675], ["C", 0.3335, 0.4992, 0.568], ["C", 0.5009, 0.8338, 0.5681], ["C", 0.5052, 0.3349, 0.568], ["C", 0.6686, 0.672, 0.5675], ["C", 0.8349, 0.9988, 0.568], ["C", 0.6694, 0.1708, 0.5685], ["C", 0.8384, 0.5038, 0.5688], ["C", 0.0058, 0.8363, 0.5686], ["C", 0.0034, 0.3362, 0.5702], ["Si", 0.167, 0.667, 0.529], ["Si", 0.3329, 0.9991, 0.5286], ["Si", 0.1681, 0.1669, 0.528], ["Si", 0.3331, 0.4996, 0.5282], ["Si", 0.4993, 0.8323, 0.5284], ["Si", 0.5012, 0.3336, 0.5283], ["Si", 0.6666, 0.6679, 0.5281], ["Si", 0.833, 0.9984, 0.5274], ["Si", 0.6661, 0.1675, 0.5274], ["Si", 0.8342, 0.501, 0.5286], ["Si", 0.0021, 0.8341, 0.5284], ["Si", 0.0011, 0.3346, 0.5278], ["C", 0.1667, 0.5, 0.5147], ["C", 0.3333, 0.8333, 0.5147], ["C", 0.1667, 1.0, 0.5147], ["C", 0.3333, 0.3333, 0.5147], ["C", 0.5, 0.6667, 0.5147], ["C", 0.5, 0.1667, 0.5147], ["C", 0.6667, 0.5, 0.5147], ["C", 0.8333, 0.8333, 0.5147], ["C", 0.6667, 1.0, 0.5147], ["C", 0.8333, 0.3333, 0.5147], ["C", 0.0, 0.6667, 0.5147], ["C", 0.0, 0.1667, 0.5147], ["Si", 0.1667, 0.5, 0.4746], ["Si", 0.3333, 0.8333, 0.4746], ["Si", 0.1667, 1.0, 0.4746], ["Si", 0.3333, 0.3333, 0.4746], ["Si", 0.5, 0.6667, 0.4746], ["Si", 0.5, 0.1667, 0.4746], ["Si", 0.6667, 0.5, 0.4746], ["Si", 0.8333, 0.8333, 0.4746], ["Si", 0.6667, 1.0, 0.4746], ["Si", 0.8333, 0.3333, 0.4746], ["Si", 0.0, 0.6667, 0.4746], ["Si", 0.0, 0.1667, 0.4746], ["C", 0.1667, 0.6667, 0.4612], ["C", 0.3333, 0.0, 0.4612], ["C", 0.1667, 0.1667, 0.4612], ["C", 0.3333, 0.5, 0.4612], ["C", 0.5, 0.8333, 0.4612], ["C", 0.5, 0.3333, 0.4612], ["C", 0.6667, 0.6667, 0.4612], ["C", 0.8333, 0.0, 0.4612], ["C", 0.6667, 0.1667, 0.4612], ["C", 0.8333, 0.5, 0.4612], ["C", 0.0, 0.8333, 0.4612], ["C", 0.0, 0.3333, 0.4612], ["Si", 0.1667, 0.6667, 0.4211], ["Si", 0.3333, 0.0, 0.4211], ["Si", 0.1667, 0.1667, 0.4211], ["Si", 0.3333, 0.5, 0.4211], ["Si", 0.5, 0.8333, 0.4211], ["Si", 0.5, 0.3333, 0.4211], ["Si", 0.6667, 0.6667, 0.4211], ["Si", 0.8333, 0.0, 0.4211], ["Si", 0.6667, 0.1667, 0.4211], ["Si", 0.8333, 0.5, 0.4211], ["Si", 0.0, 0.8333, 0.4211], ["Si", 0.0, 0.3333, 0.4211], ["C", 1.0, 0.5, 0.4079], ["C", 0.1667, 0.8333, 0.4079], ["C", 0.0, 0.0, 0.4079], ["C", 0.1667, 0.3333, 0.4079], ["C", 0.3333, 0.6667, 0.4079], ["C", 0.3333, 0.1667, 0.4079], ["C", 0.5, 0.5, 0.4079], ["C", 0.6667, 0.8333, 0.4079], ["C", 0.5, 1.0, 0.4079], ["C", 0.6667, 0.3333, 0.4079], ["C", 0.8333, 0.6667, 0.4079], ["C", 0.8333, 0.1667, 0.4079], ["Si", 1.0, 0.5, 0.3677], ["Si", 0.1667, 0.8333, 0.3677], ["Si", 0.0, 0.0, 0.3677], ["Si", 0.1667, 0.3333, 0.3677], ["Si", 0.3333, 0.6667, 0.3677], ["Si", 0.3333, 0.1667, 0.3677], ["Si", 0.5, 0.5, 0.3677], ["Si", 0.6667, 0.8333, 0.3677], ["Si", 0.5, 1.0, 0.3677], ["Si", 0.6667, 0.3333, 0.3677], ["Si", 0.8333, 0.6667, 0.3677], ["Si", 0.8333, 0.1667, 0.3677], ["C", 0.1667, 0.6667, 0.3544], ["C", 0.3333, 0.0, 0.3544], ["C", 0.1667, 0.1667, 0.3544], ["C", 0.3333, 0.5, 0.3544], ["C", 0.5, 0.8333, 0.3544], ["C", 0.5, 0.3333, 0.3544], ["C", 0.6667, 0.6667, 0.3544], ["C", 0.8333, 0.0, 0.3544], ["C", 0.6667, 0.1667, 0.3544], ["C", 0.8333, 0.5, 0.3544], ["C", 0.0, 0.8333, 0.3544], ["C", 0.0, 0.3333, 0.3544], ["H", 0.1667, 0.6667, 0.3316], ["H", 0.3333, 0.0, 0.3316], ["H", 0.1667, 0.1667, 0.3316], ["H", 0.3333, 0.5, 0.3316], ["H", 0.5, 0.8333, 0.3316], ["H", 0.5, 0.3333, 0.3316], ["H", 0.6667, 0.6667, 0.3316], ["H", 0.8333, 0.0, 0.3316], ["H", 0.6667, 0.1667, 0.3316], ["H", 0.8333, 0.5, 0.3316], ["H", 0.0, 0.8333, 0.3316], ["H", 0.0, 0.3333, 0.3316], ["Si", 0.9983, 0.4928, 0.9993], ["Si", 0.1513, 0.8293, 0.9965], ["Si", 0.9957, 0.018, 0.0027], ["Si", 0.1387, 0.3089, 0.0018], ["Si", 0.3307, 0.6744, 0.9958], ["Si", 0.329, 0.1611, 0.9983], ["Si", 0.4968, 0.4948, 0.9988], ["Si", 0.6684, 0.8336, 0.0011], ["Si", 0.5003, 0.0018, 0.9968], ["Si", 0.671, 0.3336, 0.9992], ["Si", 0.8272, 0.6641, 0.0008], ["Si", 0.8471, 0.1644, 0.0032], ["C", 0.1629, 0.6672, 0.0116], ["C", 0.329, 0.9958, 0.0114], ["C", 0.1711, 0.1658, 0.0152], ["C", 0.3225, 0.4932, 0.0083], ["C", 0.499, 0.8334, 0.0118], ["C", 0.4988, 0.3294, 0.0117], ["C", 0.6592, 0.662, 0.0135], ["C", 0.8257, 0.994, 0.017], ["C", 0.6711, 0.1658, 0.0114], ["C", 0.8339, 0.5003, 0.0131], ["C", 0.9922, 0.838, 0.012], ["C", 0.9965, 0.3345, 0.0171], ["Si", 0.1667, 0.6676, 0.0521], ["Si", 0.3324, 0.9985, 0.052], ["Si", 0.1681, 0.1663, 0.0544], ["Si", 0.3302, 0.4982, 0.0523], ["Si", 0.4989, 0.8333, 0.0524], ["Si", 0.4999, 0.3324, 0.0526], ["Si", 0.6649, 0.6654, 0.0534], ["Si", 0.8316, 0.9985, 0.0554], ["Si", 0.6679, 0.1664, 0.0527], ["Si", 0.8338, 0.5, 0.0531], ["Si", 0.9991, 0.8351, 0.0529], ["Si", 0.9995, 0.3341, 0.0553], ["C", 0.1667, 0.5, 0.0667], ["C", 0.3333, 0.8333, 0.0667], ["C", 0.1667, 1.0, 0.0667], ["C", 0.3333, 0.3333, 0.0667], ["C", 0.5, 0.6667, 0.0667], ["C", 0.5, 0.1667, 0.0667], ["C", 0.6667, 0.5, 0.0667], ["C", 0.8333, 0.8333, 0.0667], ["C", 0.6667, 1.0, 0.0667], ["C", 0.8333, 0.3333, 0.0667], ["C", 0.0, 0.6667, 0.0667], ["C", 0.0, 0.1667, 0.0667], ["Si", 0.1667, 0.5, 0.1068], ["Si", 0.3333, 0.8333, 0.1068], ["Si", 0.1667, 1.0, 0.1068], ["Si", 0.3333, 0.3333, 0.1068], ["Si", 0.5, 0.6667, 0.1068], ["Si", 0.5, 0.1667, 0.1068], ["Si", 0.6667, 0.5, 0.1068], ["Si", 0.8333, 0.8333, 0.1068], ["Si", 0.6667, 1.0, 0.1068], ["Si", 0.8333, 0.3333, 0.1068], ["Si", 0.0, 0.6667, 0.1068], ["Si", 0.0, 0.1667, 0.1068], ["C", 0.1667, 0.6667, 0.1202], ["C", 0.3333, 0.0, 0.1202], ["C", 0.1667, 0.1667, 0.1202], ["C", 0.3333, 0.5, 0.1202], ["C", 0.5, 0.8333, 0.1202], ["C", 0.5, 0.3333, 0.1202], ["C", 0.6667, 0.6667, 0.1202], ["C", 0.8333, 0.0, 0.1202], ["C", 0.6667, 0.1667, 0.1202], ["C", 0.8333, 0.5, 0.1202], ["C", 0.0, 0.8333, 0.1202], ["C", 0.0, 0.3333, 0.1202], ["Si", 0.1667, 0.6667, 0.1603], ["Si", 0.3333, 0.0, 0.1603], ["Si", 0.1667, 0.1667, 0.1603], ["Si", 0.3333, 0.5, 0.1603], ["Si", 0.5, 0.8333, 0.1603], ["Si", 0.5, 0.3333, 0.1603], ["Si", 0.6667, 0.6667, 0.1603], ["Si", 0.8333, 0.0, 0.1603], ["Si", 0.6667, 0.1667, 0.1603], ["Si", 0.8333, 0.5, 0.1603], ["Si", 0.0, 0.8333, 0.1603], ["Si", 0.0, 0.3333, 0.1603], ["C", 1.0, 0.5, 0.1735], ["C", 0.1667, 0.8333, 0.1735], ["C", 0.0, 0.0, 0.1735], ["C", 0.1667, 0.3333, 0.1735], ["C", 0.3333, 0.6667, 0.1735], ["C", 0.3333, 0.1667, 0.1735], ["C", 0.5, 0.5, 0.1735], ["C", 0.6667, 0.8333, 0.1735], ["C", 0.5, 1.0, 0.1735], ["C", 0.6667, 0.3333, 0.1735], ["C", 0.8333, 0.6667, 0.1735], ["C", 0.8333, 0.1667, 0.1735], ["Si", 1.0, 0.5, 0.2137], ["Si", 0.1667, 0.8333, 0.2137], ["Si", 0.0, 0.0, 0.2137], ["Si", 0.1667, 0.3333, 0.2137], ["Si", 0.3333, 0.6667, 0.2137], ["Si", 0.3333, 0.1667, 0.2137], ["Si", 0.5, 0.5, 0.2137], ["Si", 0.6667, 0.8333, 0.2137], ["Si", 0.5, 1.0, 0.2137], ["Si", 0.6667, 0.3333, 0.2137], ["Si", 0.8333, 0.6667, 0.2137], ["Si", 0.8333, 0.1667, 0.2137], ["C", 0.1667, 0.6667, 0.2271], ["C", 0.3333, 0.0, 0.2271], ["C", 0.1667, 0.1667, 0.2271], ["C", 0.3333, 0.5, 0.2271], ["C", 0.5, 0.8333, 0.2271], ["C", 0.5, 0.3333, 0.2271], ["C", 0.6667, 0.6667, 0.2271], ["C", 0.8333, 0.0, 0.2271], ["C", 0.6667, 0.1667, 0.2271], ["C", 0.8333, 0.5, 0.2271], ["C", 0.0, 0.8333, 0.2271], ["C", 0.0, 0.3333, 0.2271], ["H", 0.1667, 0.6667, 0.2498], ["H", 0.3333, 0.0, 0.2498], ["H", 0.1667, 0.1667, 0.2498], ["H", 0.3333, 0.5, 0.2498], ["H", 0.5, 0.8333, 0.2498], ["H", 0.5, 0.3333, 0.2498], ["H", 0.6667, 0.6667, 0.2498], ["H", 0.8333, 0.0, 0.2498], ["H", 0.6667, 0.1667, 0.2498], ["H", 0.8333, 0.5, 0.2498], ["H", 0.0, 0.8333, 0.2498], ["H", 0.0, 0.3333, 0.2498], ["Y", 0.6669, 0.1872, 0.8174], ["N", 0.8267, 0.1307, 0.6723], ["N", 0.8681, 0.6608, 0.9048], ["Mg", 0.3738, 0.2025, 0.8015], ["N", 0.9719, 0.1902, 0.8602], ["Y", 0.5179, 0.3073, 0.8668], ["Y", 0.5821, 0.2706, 0.6892], ["N", 0.5144, 0.2837, 0.9125], ["Mg", 0.0316, 0.0366, 0.8677], ["O", 0.4371, 0.043, 0.6708], ["Y", 0.6654, 0.492, 0.9366], ["O", 0.7275, 0.2975, 0.8611], ["Mg", 0.3134, 0.4877, 0.9551], ["O", 0.0646, 0.0058, 0.9098], ["Mg", 0.1673, 0.1469, 0.6372], ["O", 0.8098, 0.6576, 0.9665], ["Mg", 0.7789, 0.0661, 0.7558], ["O", 0.7382, 0.1268, 0.9174], ["Y", 0.1799, 0.8018, 0.7679], ["Y", 0.8294, 0.797, 0.7588], ["Y", 0.2953, 0.326, 0.6999], ["N", 0.4171, 0.2294, 0.7238], ["O", 0.2386, 0.5251, 0.8413], ["O", 0.6814, 0.3532, 0.6182], ["O", 0.8331, 0.6825, 0.6144], ["N", 0.1201, 0.8205, 0.9608], ["O", 0.5696, 0.5178, 0.8456], ["Mg", 0.3515, 0.4297, 0.832], ["O", 0.6109, 0.0179, 0.7825], ["O", 0.8805, 0.8671, 0.8449], ["N", 0.6041, 0.33, 0.7863], ["Y", 0.4978, 0.1137, 0.7529], ["O", 0.3505, 0.6608, 0.6172], ["Y", 0.7221, 0.556, 0.8087], ["Mg", 0.5046, 0.3477, 0.6322], ["Mg", 0.0203, 0.8089, 0.8287], ["O", 0.6887, 0.7951, 0.9102], ["O", 0.6462, 0.6994, 0.7919], ["O", 0.4929, 0.4912, 0.9633], ["Mg", 0.6072, 0.1853, 0.9359], ["O", 0.1601, 0.3125, 0.6169], ["Y", 0.5387, 0.6431, 0.6483], ["O", 0.3008, 0.2991, 0.8712], ["O", 0.1951, 0.3573, 0.9254], ["O", 0.2763, 0.8566, 0.9045], ["Mg", 0.8436, 0.8489, 0.6331], ["Y", 0.2772, 0.2097, 0.9194], ["N", 0.8181, 0.4556, 0.6898], ["Mg", 0.9692, 0.6363, 0.7142], ["Y", 0.9302, 0.3303, 0.7056], ["Y", 0.8784, 0.5791, 0.6486], ["Y", 0.0592, 0.5449, 0.8222], ["N", 0.7809, 0.7597, 0.6717], ["Mg", 0.0864, 0.841, 0.8946], ["Mg", 0.3112, 0.9656, 0.9461], ["N", 0.5119, 0.4269, 0.6729], ["N", 0.5052, 0.0109, 0.9608], ["Mg", 0.777, 0.1498, 0.8763], ["Y", 0.1259, 0.6441, 0.9367], ["O", 0.5047, 0.5043, 0.6135], ["Mg", 0.692, 0.5833, 0.6974], ["Y", 0.9776, 0.2999, 0.6392], ["O", 0.3061, 0.1494, 0.9634], ["Y", 0.151, 0.3874, 0.8787], ["Y", 0.9564, 0.2759, 0.937], ["Y", 0.5542, 0.861, 0.9368], ["N", 0.7127, 0.8865, 0.7304], ["O", 0.1447, 0.0979, 0.6791], ["Y", 0.8829, 0.9707, 0.6947], ["O", 0.1007, 0.735, 0.6788], ["O", 0.1218, 0.4293, 0.6733], ["O", 0.5642, 0.955, 0.8408], ["N", 0.666, 0.8487, 0.6199], ["Y", 0.205, 0.4536, 0.7607], ["O", 0.3351, 0.692, 0.7723], ["Mg", 0.1512, 0.1323, 0.761], ["O", 0.7064, 0.8587, 0.9668], ["O", 0.0295, 0.5243, 0.7419], ["Y", 0.6053, 0.9712, 0.6533], ["O", 0.018, 0.4642, 0.9006], ["O", 0.441, 0.1367, 0.8348], ["O", 0.9052, 0.5947, 0.8432], ["O", 0.4458, 0.7521, 0.6761], ["O", 0.728, 0.5775, 0.7383], ["O", 0.5148, 0.0112, 0.6154], ["O", 0.0017, 0.0111, 0.6156], ["O", 0.9416, 0.0357, 0.7756], ["Y", 0.7342, 0.7118, 0.8727], ["Y", 0.4729, 0.7604, 0.7246], ["Mg", 0.5285, 0.4284, 0.7498], ["Y", 0.5217, 0.8078, 0.8022], ["N", 0.9898, 0.1594, 0.9767], ["O", 0.103, 0.2608, 0.7318], ["O", 0.1863, 0.8288, 0.6182], ["O", 0.151, 0.9412, 0.8584], ["N", 0.2456, 0.3038, 0.7954], ["Y", 0.2138, 0.6514, 0.6518], ["Mg", 0.8338, 0.3935, 0.7632], ["Mg", 0.8727, 0.4938, 0.8805], ["O", 0.397, 0.5155, 0.7327], ["O", 0.6804, 0.3401, 0.9644], ["O", 0.3582, 0.8982, 0.7315], ["O", 0.2095, 0.782, 0.8174], ["N", 0.3407, 0.6832, 0.9587], ["N", 0.008, 0.5064, 0.6216], ["Mg", 0.3498, 0.0078, 0.6324], ["O", 0.7415, 0.2196, 0.737], ["N", 0.338, 0.1704, 0.6179], ["Y", 0.2325, 0.9547, 0.6991], ["O", 0.9466, 0.7091, 0.7897], ["Y", 0.8852, 0.8433, 0.9383], ["Y", 0.0044, 0.1884, 0.812], ["Y", 0.3416, 0.9183, 0.8536], ["N", 0.9237, 0.3361, 0.7978], ["N", 0.9996, 0.4527, 0.9644], ["O", 0.2744, 0.0376, 0.7755], ["O", 0.0444, 0.8428, 0.7322]]}, "definitions": "The barrier for holes is the channel's valence edge less the insulator's, and that for electrons is the insulator's conduction edge less the channel's. By our own rule, the glass's valence edge passes over one filled level for every 20 anions, which in oxides usually puts it 0.2 to 0.7 eV under the highest, and with nitrogen can put it further. Its conduction edge passes over up to as many empty levels that are spread over fewer than ten atoms.", "run_times": ["r²SCAN and HSE06 on the channel's crystal (8 atoms): 8 s on 16 vCPUs (Intel Xeon).", "melt, quench and vibrations of the glass with PET-MAD, 6 runs (113 atoms): 2,577 to 2,895 s each on 4 vCPUs (AMD EPYC).", "r²SCAN relaxation of the glass in the DFT code, 6 runs (113 atoms): 179 to 1,314 s each on 16 vCPUs (AMD EPYC, Intel Xeon).", "levels of the glass in the DFT code, once with HSE06 and twice with dielectric-dependent PBE0, 6 runs (113 atoms): 265 to 490 s each on 16 vCPUs (AMD EPYC).", "melt and quench of the insulator on the channel with PET-MAD, 10 runs (285 atoms): 1,412 to 2,298 s each on 16 vCPUs (AMD EPYC).", "r²SCAN relaxation of the stack in the DFT code, 10 runs (381 atoms): 290 to 778 s each on 16 vCPUs (AMD EPYC, Intel Xeon)."]}